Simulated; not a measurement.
{"formula": "Y2Au4CdIn", "space_group": "P4/mmm", "property": "orbital make-up of the electronic states", "method": {"name": "r²SCAN, with Löwdin's projections of the states", "program": "our DFT code", "known_error": "In our tests on 61 crystals, our DFT code and VASP agreed within 0.05 eV on a centre and 1 point on a share nine times in ten, but another choice of orbitals often changes a share by 10 to 60% of itself, and typically moves a centre by 0.1 eV, or by 0.3 for an early metal's d and 0.7 for a metal's p."}, "notes": ["Our DFT code projects the states on free atoms' orbitals, made orthogonal by Löwdin's method, and our own script averages over energy, so counts and shares are approximate.", "A shell's centre is the mean energy of the middle 80% of its filled states, over all its element's atoms, and its marks are the means around their 10% and 90% points. Its count includes its share of the bonds, so a formally empty shell has one too.", "In our tests against measurement (in arXiv:1505.05245 and arXiv:2007.11150), r²SCAN put the d states of Zn and Cd 1.6 to 3.2 eV too high.", "Energies are from the Fermi level, and states are counted down to −12 eV, or −17 for Y 4d, Cd 4d, In 5s and In 5p. A shell may have gaps between its marks, so its centre is a mean and needn't be a level. Weight in a distant band can pull a mark far out, and the centre too.", "Densities of states are of both spins, and are converged to about 5%, except beside narrow peaks and in dips. Those at the Fermi level are averaged over about 0.1 eV, so beside a steep edge they take in its tail.", "The rest of the states lies in shells that aren't named, such as most elements' outer s, or in no orbital, as between the atoms. Most metals' empty p shells aren't projected on, so their neighbours' counts and shares take in part of that weight.", "The d shell of Y is wide enough to take in part of the neighbours' states, so its weight in the filled states and at the Fermi level can be too high.", "These states are calculated without spin–orbit coupling, which would split Au 5d and In 5p."], "values": {"filled_shells": {"Y 4d": {"electrons_per_atom": 2.3, "centre_eV": -2.9, "lower_mark_eV": -6.1, "upper_mark_eV": -0.3}, "Au 5d": {"electrons_per_atom": 9.6, "centre_eV": -4.82, "lower_mark_eV": -5.7, "upper_mark_eV": -3.8}, "Cd 4d": {"electrons_per_atom": 10.0, "centre_eV": -9.13, "lower_mark_eV": -9.2, "upper_mark_eV": -8.8}, "In 5s": {"electrons_per_atom": 1.3, "centre_eV": -5.9, "lower_mark_eV": -8.3, "upper_mark_eV": -1.6}, "In 5p": {"electrons_per_atom": 2.5, "centre_eV": -3.14, "lower_mark_eV": -6.2, "upper_mark_eV": -0.4}}, "states_at_the_fermi_level_per_eV_per_atom": 0.46, "mean_states_per_eV_per_atom_in_ranges_from_the_fermi_level": {"−1.5 to 0 eV": 0.39, "−0.3 to 0 eV": 0.46, "0 to 0.3 eV": 0.45, "0 to 1.5 eV": 0.33}, "shares_at_the_fermi_level_percent": {"Y 4d": 49, "In 5p": 15, "Au 5d": 9, "In 5s": 1, "the rest": 26}, "states_at_the_fermi_level_per_eV_per_atom_of_its_element": {"Y 4d": 0.9, "Au 5d": 0.083, "Cd 4d": 0.008, "In 5s": 0.036, "In 5p": 0.55}}, "structure": {"cell": {"a": 4.907, "c": 6.935}, "sites": [["Y", "1a", 0, 0, 0], ["Y", "1d", 0.5, 0.5, 0.5], ["Au", "4i", 0, 0.5, 0.2514], ["Cd", "1b", 0, 0, 0.5], ["In", "1c", 0.5, 0.5, 0]], "relaxed_in": "r²SCAN", "starting_structure": "a calculated one from the Open Quantum Materials Database"}, "ground_state": {"method": "r²SCAN", "program": "our DFT code", "energy_above_hull_meV_per_atom": 2, "magnetic_order": "none"}, "notes_on_the_results": {"notes": ["Within 1.5 eV of the Fermi level the density of states, per eV and atom and averaged over about 0.1 eV, is highest (0.48) at −0.05 eV. Within 1.5 eV of the Fermi level it is lowest (0.23) at +0.95 eV."]}, "run_times": {"this_property": ["Our DFT code, r²SCAN single point with density of states (8 atoms, 245 k-points, 1,960-point k-mesh for the density of states): 29 s on 16 vCPUs (Intel Xeon)."]}}